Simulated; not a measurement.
{"formula": "Rb3LiPa2Te6", "space_group": "C2/m", "property": "refractive index and optical absorption", "method": {"name": "r²SCAN+rVV10 by independent particles, moved to HSE06's gap, without excitons, local fields, phonons or spin–orbit coupling", "program": "dft", "known_error": "We have no test on magnets, and in our tests on 54 other crystals with direct gaps over 1.2 eV, it missed the refractive index measured below the gap by 3% on average."}, "notes": ["Spin–orbit coupling, which is left out, splits a partly filled f shell, and may change the gap and this spectrum markedly.", "The onsets share the error of HSE06's gap. We have no test on such magnets, and in our tests on four magnetic dioxides of actinides HSE06 missed the measured gap by 0.3 eV on average.", "Coordinates of k are in the reciprocal axes of the conventional cell.", "The remaining notes are on the crystal's structure and ground state.", "Few compounds of Pa have been made, so a missing competing phase is likelier than usual.", "A partly filled 5f shell has several states in r²SCAN, and a calculation can end in one that is up to 0.1 eV per atom above the lowest, with another gap and another ranking of the magnetic orders.", "With moments on an open 5f shell, the gap in r²SCAN+rVV10 was typically one to two thirds of HSE06's in our tests, both without spin–orbit coupling, which may narrow them.", "With spin–orbit coupling a gap in r²SCAN+rVV10 is usually too narrow, so it needn't be nearer the real one than the gap without.", "r²SCAN+rVV10 can choose the wrong magnetic order, or give one to a crystal that really has none."], "caution": "Some of these results are doubtful; see the notes after them.", "structure": {"cell": {"a": 7.884, "b": 13.661, "c": 8.777, "beta": 107.33}, "sites": [["Rb", "2a", 0, 0, 0], ["Rb", "4g", 0, 0.338, 0], ["Li", "2d", 0, 0.5, 0.5], ["Pa", "4h", 0, 0.1672, 0.5], ["Te", "4i", 0.2268, 0, 0.6996], ["Te", "8j", 0.2381, 0.3294, 0.7026]], "relaxed_in": "r²SCAN+rVV10", "starting_structure": "a calculated one from the Alexandria database"}, "values": {"refractive_index_at_long_wavelengths": 2.27, "electronic_permittivity": 5.16, "refractive_index_at_589_nm": 2.41, "refractive_index_at_589_nm_by_polarisation": {"perpendicular to the ab plane": 2.29, "along b": 2.46, "along a": 2.46}, "birefringence_at_long_wavelengths": 0.125, "birefringence_at_589_nm": 0.169, "abbe_number": null, "onset_of_direct_absorption_at_1_per_μm_eV": 2.48, "onset_above_band_gap_eV": 0.01, "onset_of_direct_absorption_at_10_per_μm_eV": 3.69, "direct_absorption_at_589_nm_per_μm": 0, "efficiency_of_an_ideal_solar_cell_0.5_μm_thick_by_direct_absorption_percent": 6.7}, "ground_state": {"method": "r²SCAN+rVV10", "program": "dft", "energy_above_hull_meV_per_atom": 15, "magnetic_order": "antiferromagnetic"}, "notes_on_the_results": {"notes": ["Every transition is moved up by 1.55 eV, which makes the least direct gap 2.47 eV, as in HSE06. That is also its band gap.", "The transition across r²SCAN+rVV10's least direct gap, at the zone-boundary point k = (0.5, 0.5, −0.5), is forbidden or nearly so: its Kane energy 2|p|²/m is under 0.01 eV. The first transition at that point whose mean Kane energy is 1 eV or more lies 1.92 eV higher.", "Some polarisation reaches 1 per μm at 2.47 eV, but from 2.56 to 2.81 eV none does, and only at 2.85 eV do they all. The first polarisation lies at 3° from a and the last at 6° from a, 8° apart. In between, the strongest absorption falls back to 0.01 per μm, at 2.74 eV.", "Up to 9 eV, the mean ε₂, smoothed by 0.1 eV, has peaks of 0.26 at 3.1 eV, 8.3 at 4.5 eV, 7.0 at 7.0 eV and 8.0 at 8.3 eV.", "The mean index rises by 0.0881 from 656 to 486 nm, for an Abbe number of 16.0, which doesn't count, since the crystal absorbs at or near those wavelengths.", "Sunlight (AM1.5G) offers 6.6 mA/cm² above the band gap of 2.47 eV, of which a film 500 nm thick on a mirror, with no reflection at its front, absorbs 3.4. With only the radiative loss of a perfect absorber with that gap, a film's efficiency would be 6.7%. That is as uncertain as the absorption near the edge.", "The shift exceeds the gap that it corrects, so the strength of the absorption near the edge is uncertain. Where that absorption is strong, the index is uncertain too, even at long wavelengths. In a magnet one shift for all transitions is crude, and those within an ion's own shell, which colour many such crystals, are missing. With Pa, spin–orbit coupling could lower the edge by anything from almost nothing to about 1.2 eV, and no value from this spectrum is corrected for that. If p, d or f levels of Pa and Te form a band edge, spin–orbit coupling mixes them, which can brighten a weak or forbidden transition, though not one that parity forbids, and can shrink the spread between polarisations. r²SCAN+rVV10 misplaces the f levels of Pa, so the transitions from or to them are unreliable.", "A weaker band lies below the main absorption, and the onset at 1 per μm may be either's.", "The remaining notes are on the crystal's structure and ground state.", "The ground state's moments on protactinium are the spins alone, without the orbital moments that spin–orbit coupling brings. The real moments on protactinium, and their order, may be quite different, or they may vanish."]}, "run_times": {"this_property": ["HSE06 single point with band energies (12 atoms, 3×3×3 k-mesh, bands at 7 k-points, spin-polarised): 5.0 min on 16 vCPUs (AMD EPYC).", "HSE06 single point with band energies (12 atoms, 3×3×3 k-mesh, bands at 7 k-points, spin-polarised): 6.2 min on 32 vCPUs (Intel Xeon).", "PBEsol+U single point, 2 runs (12 atoms, 8 k-points, spin-polarised): 46 s to 6.5 min each on 4 vCPUs (Intel Xeon).", "PBEsol+U search for the lowest filling of the orbitals (12 atoms, 8 k-points, spin-polarised, light settings): 7.0 min on 4 vCPUs (Intel Xeon).", "r²SCAN+rVV10 single point with independent-particle optics, 2 runs (12 atoms, 100 k-points, spin-polarised): 2.7 min (1 k-point for the optics, 45 empty bands) and 11 min (101 empty bands, k·p interpolation between the k-points) on 16 vCPUs.", "Together these used 9.2 vCPU-hours."]}}